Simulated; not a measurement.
{"formula": "Sr3Ag4Au2", "space_group": "C2/m", "property": "orbital make-up of the electronic states", "method": {"name": "r²SCAN, with Löwdin's projections of the states", "program": "our DFT code", "known_error": "In our tests on 61 crystals, our DFT code and VASP agreed within 0.05 eV on a centre and 1 point on a share nine times in ten, but another choice of orbitals often changes a share by 10 to 60% of itself, and typically moves a centre by 0.1 eV, or by 0.3 for an early metal's d and 0.7 for a metal's p."}, "notes": ["Our DFT code projects the states on free atoms' orbitals, made orthogonal by Löwdin's method, and our own script averages over energy, so counts and shares are approximate.", "A shell's centre is the mean energy of the middle 80% of its filled states, over all its element's atoms, and its marks are the means around their 10% and 90% points. Its count includes its share of the bonds, so a formally empty shell has one too.", "Energies are from the Fermi level, and states are counted down to −12 eV. A shell may have gaps between its marks, so its centre is a mean and needn't be a level. Weight in a distant band can pull a mark far out, and the centre too.", "Densities of states are of both spins, and are converged to about 5%, except beside narrow peaks and in dips. Those at the Fermi level are averaged over about 0.1 eV, so beside a steep edge they take in its tail.", "The empty d shell of Sr is projected on for the shares, and not for the counts.", "The d shell of Sr is wide enough to take in part of the neighbours' states, so its weight at the Fermi level can be too high.", "These states are calculated without spin–orbit coupling, which would split Au 5d."], "caution": "Some of these results are doubtful; see the notes after them.", "structure": {"cell": {"a": 11.5, "b": 4.743, "c": 9.162, "beta": 110.3}, "sites": [["Sr", "2a", 0, 0, 0], ["Sr", "4i", 0.3277, 0, 0.3409], ["Ag", "4i", 0.0446, 0, 0.3804], ["Ag", "4i", 0.2748, 0, 0.9417], ["Au", "4i", 0.3939, 0, 0.7269]], "relaxed_in": "r²SCAN", "starting_structure": "a calculated one from the Alexandria database"}, "values": {"filled_shells": {"Ag 4d": {"electrons_per_atom": 9.9, "centre_eV": -4.95, "lower_mark_eV": -5.8, "upper_mark_eV": -3.8}, "Au 5d": {"electrons_per_atom": 9.9, "centre_eV": -4.5, "lower_mark_eV": -5.7, "upper_mark_eV": -3.7}}, "states_at_the_fermi_level_per_eV_per_atom": 0.34, "mean_states_per_eV_per_atom_in_ranges_from_the_fermi_level": {"−1.5 to 0 eV": 0.27, "−0.3 to 0 eV": 0.29, "0 to 0.3 eV": 0.38, "0 to 1.5 eV": 0.59}, "shares_at_the_fermi_level_percent": {"Sr 4d": 39, "Ag 4d": 3, "Au 5d": 3, "the rest": 55}, "states_at_the_fermi_level_per_eV_per_atom_of_its_element": {"Sr 4d": 0.39, "Ag 4d": 0.026, "Au 5d": 0.04}}, "ground_state": {"method": "r²SCAN", "program": "our DFT code", "energy_above_hull_meV_per_atom": 14, "magnetic_order": "none"}, "notes_on_the_results": {"notes": ["Within 1.5 eV of the Fermi level the density of states, per eV and atom and averaged over about 0.1 eV, is highest (0.71) at +1.35 eV. Within 1.5 eV of the Fermi level it is lowest (0.24) at −1.00 eV.", "The rest of the states lies in shells that aren't named, such as most elements' outer s, or in no orbital, as between the atoms. At the Fermi level it is so large that the named shells are a poor description. Most metals' empty p shells aren't projected on, so their neighbours' counts and shares take in part of that weight."]}, "run_times": {"this_property": ["Our DFT code, r²SCAN single point with density of states, 2 runs (9 atoms, 256 k-points, 1,800-point k-mesh for the density of states): 34 to 45 s each on 16 vCPUs (AMD EPYC).", "Of these, the runs added for the analysis of the shells (methods run: r²SCAN) used 9.1 vCPU-minutes.", "Of these, the runs added for the analysis of the Fermi level (methods run: r²SCAN) used 12 vCPU-minutes.", "A calculation may also rest on runs that weren't added for it."]}}